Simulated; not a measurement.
{"material": "monolayer Bi₂Te₃ on Al(110)", "family": "contacts to monolayer semiconductors", "design": {"channel": "Bi2Te3", "contact": "Al", "face": "(110)"}, "system": "monolayer Bi₂Te₃ on Al(110)", "channel": "Bi₂Te₃", "contact": "Al", "contact_structure": "fcc", "contact_face": "(110)", "method": "One unstrained sheet on a slab of the contact, relaxed in r²SCAN+rVV10 by our DFT code, with 0.1 eV of Gaussian smearing, from a structure that the learned potential PET-MAD had chosen and relaxed. The Fermi level and the electrostatic potential are from r²SCAN+rVV10 single points in our DFT code. The work of separation is from r²SCAN+rVV10 single points on the whole and its two parts, in our DFT code. The free sheet's HSE06 band edges, from our DFT code, with spin–orbit shifts from HSE06 runs with and without the coupling in our DFT code, are placed by the electrostatic potential at the sheet's innermost atoms. The values are the cells' weighted mean. The sheet can shift the work function even of this contact's underside, so that is taken from a single point on each bare slab, with the contact's atoms left in place, in r²SCAN+rVV10 in our DFT code. The change in the vacuum level is counted from that bare underside too, so it includes any change that the sheet makes by moving the contact's top atoms. The check against measurements used spin–orbit shifts from r²SCAN+rVV10 in VASP, and wasn't repeated with the shifts that are used here.", "check_against_measurements": {"summary": "Against published spectra of 18 monolayers on clean conductors (such as those of Bruix et al.), hole barriers were 0.20 eV off (root mean square, and 0.64 at worst), and the change from one channel to another 0.13 eV off, while three monolayer transistors' electron barriers (Xing et al. and Liu et al.) were 0.16 to 0.63 eV under the calculated ones. The change from one contact to another is much less sure: in those spectra it was 0.23 eV off, no better than predicting no change (0.20), and in devices, mostly of thicker flakes that were calculated as one sheet, it was 0.34 eV off against 0.42, a gain that rests on one laboratory's series, with only 5 of 14 large calculated changes measured at half their size or more. One more measured contact gave no result, as its relaxation didn't settle. A later comparison, with one spectrum each of MoSSe, WSSe, PtTe₂, phosphorene, arsenene and PbI₂ (such as that of Sakano et al.), was worse: their hole barriers were 0.38 eV off (0.73 for phosphorene), and a change of channel 0.41 eV, against 0.73 for predicting none. Beyond those, only the dichalcogenides of Mo and W, PtSe₂, InSe and GaSe were compared. The other properties, the metallic compounds and most of the other contacts weren't.", "properties": {"electron barrier": {"bar": "missed, with an error of 0.23 eV in a change of contact in spectra, against 0.20 for predicting no change, though it met the bar in devices and, over all the spectra, for a change of channel", "least_change_taken_as_resolved": "0.45 eV"}, "hole barrier": {"bar": "missed, with an error of 0.23 eV in a change of contact in spectra, against 0.20 for predicting no change, though it met the bar in devices and, over all the spectra, for a change of channel", "least_change_taken_as_resolved": "0.45 eV"}}, "failed": {"a barrier's change between two contacts, against spectra": "an error in a change of 0.23 eV, against a bar of 0.40 and 0.20 for predicting no change, though it beat that against devices"}}, "limits": "This is an ideal, clean and static contact to an undoped sheet, unlike a metal that is evaporated straight onto one. The free sheet's edges are moved rigidly, which leaves out the contact's screening of the gap and the mixing of their states. Barriers read from transistors can be far lower. Only pure Fe, Co and Ni have spin, and no charge density wave is looked for, though a contact's free top layer can relax into one. A thin slab's work function and the change in its vacuum level swing with its thickness, and the sheet can settle differently on each slab. Here the two slabs' changes are 0.06 eV apart (1.4% of the work function).", "caution": "Some of these results are doubtful; see the notes after them.", "definitions": "The electron barrier is the sheet's conduction edge less the Fermi level, and the hole barrier the Fermi level less its valence edge. The spacing is between the two facing planes of atoms. The work of separation parts the two without letting either relax.", "free_sheet": {"structure": "quintuple layer", "lattice_A": [4.372, 4.372], "ionisation_energy_eV": 5.577, "electron_affinity_eV": 5.139}, "values": {"electron_barrier_eV": -0.962, "hole_barrier_eV": 1.4, "work_function_of_slab_underside_eV": 4.072, "vacuum_level_change_on_adding_sheet_eV": 0.222, "rigid_work_of_separation_J_per_m2": 0.663, "spacing_between_outer_planes_A": 2.558}, "cells": [{"contact_thickness": "6 planes", "contact_strains": [0.0386, -0.026], "area_A2": 182.09, "weight": 0.5, "values": {"electron_barrier_eV": -0.987, "hole_barrier_eV": 1.425, "work_function_of_slab_underside_eV": 4.024, "vacuum_level_change_on_adding_sheet_eV": 0.25, "rigid_work_of_separation_J_per_m2": 0.679, "spacing_between_outer_planes_A": 2.551}, "largest_force_eV_per_A": 0.035, "structure_from_learned_potential": {"cell_A": [[-2.186, 11.359, 0.0], [-15.302, -3.786, 0.0], [0.0, 0.0, 31.158]], "symbols": ["Bi", "Bi", "Te", "Te", "Te", "Bi", "Bi", "Te", "Te", "Te", "Bi", "Bi", "Te", "Te", "Te", "Bi", "Bi", "Te", "Te", "Te", "Bi", "Bi", "Te", "Te", "Te", "Bi", "Bi", "Te", "Te", "Te", "Bi", "Bi", "Te", "Te", "Te", "Bi", "Bi", "Te", "Te", "Te", "Bi", "Bi", "Te", "Te", "Te", "Bi", "Bi", "Te", "Te", "Te", "Bi", "Bi", "Te", "Te", "Te", "Al", "Al", "Al", "Al", "Al", "Al", "Al", "Al", "Al", "Al", "Al", "Al", "Al", "Al", "Al", "Al", "Al", "Al", "Al", "Al", "Al", "Al", "Al", "Al", "Al", "Al", "Al", "Al", "Al", "Al", "Al", "Al", "Al", "Al", "Al", "Al", "Al", "Al", "Al", "Al", "Al", "Al", "Al", "Al", "Al", "Al", "Al", "Al", "Al", "Al", "Al", "Al", "Al", "Al", "Al", "Al", "Al", "Al", "Al", "Al", "Al", "Al", "Al", "Al", "Al", "Al", "Al", "Al", "Al", "Al", "Al", "Al", "Al", "Al", "Al", "Al", "Al", "Al", "Al", "Al", "Al", "Al", "Al", "Al", "Al", "Al", "Al", "Al", "Al", "Al", "Al", "Al", "Al", "Al", "Al", "Al"], "positions_A": [[-23.278, 7.81, 22.425], [-23.215, 10.251, 18.279], [-21.066, 9.071, 20.344], [-23.248, 7.827, 16.32], [-23.26, 10.326, 24.158], [-25.458, 11.556, 22.427], [-25.552, 14.122, 18.364], [-23.303, 12.826, 20.283], [-25.487, 11.573, 16.616], [-25.463, 14.094, 24.125], [-18.88, 7.779, 22.414], [-18.854, 10.298, 18.278], [-16.704, 9.07, 20.28], [-18.877, 7.74, 16.485], [-18.924, 10.302, 24.153], [-21.078, 11.588, 22.442], [-21.081, 13.989, 18.338], [-18.851, 12.816, 20.318], [-21.144, 11.552, 16.372], [-21.082, 14.133, 24.128], [-23.287, 15.36, 22.399], [-23.315, 17.956, 18.326], [-21.108, 16.622, 20.282], [-23.274, 15.344, 16.673], [-23.274, 17.881, 24.119], [-14.512, 7.79, 22.405], [-14.523, 10.352, 18.257], [-12.334, 9.078, 20.296], [-14.495, 7.823, 16.554], [-14.516, 10.291, 24.147], [-16.712, 11.555, 22.435], [-16.635, 14.052, 18.308], [-14.538, 12.834, 20.391], [-16.726, 11.51, 16.378], [-16.733, 14.092, 24.154], [-18.879, 15.366, 22.412], [-18.952, 17.838, 18.328], [-16.671, 16.608, 20.26], [-18.901, 15.299, 16.518], [-18.885, 17.877, 24.14], [-10.167, 7.785, 22.403], [-10.127, 10.403, 18.25], [-8.002, 9.087, 20.313], [-10.123, 7.85, 16.351], [-10.14, 10.299, 24.15], [-12.328, 11.563, 22.442], [-12.406, 14.052, 18.261], [-10.169, 12.848, 20.29], [-12.313, 11.619, 16.331], [-12.346, 14.1, 24.149], [-14.541, 15.349, 22.43], [-14.486, 17.958, 18.337], [-12.359, 16.579, 20.35], [-14.577, 15.424, 16.385], [-14.534, 17.899, 24.141], [-13.115, 5.687, 13.926], [-9.319, 6.57, 13.906], [-5.475, 7.618, 13.942], [-1.647, 8.619, 13.912], [-12.548, 2.763, 13.904], [-8.737, 3.784, 13.939], [-4.906, 4.774, 13.928], [-1.09, 5.693, 13.926], [-11.99, 0.021, 13.969], [-8.221, 0.901, 14.007], [-4.381, 1.887, 13.982], [-0.504, 2.897, 13.926], [-11.474, -2.834, 13.957], [-7.676, -1.88, 13.919], [-3.863, -0.903, 13.905], [-0.015, 0.059, 13.95], [-15.302, 6.658, 12.648], [-11.489, 7.569, 12.633], [-7.68, 8.513, 12.671], [-3.848, 9.501, 12.655], [-14.747, 3.801, 12.676], [-10.946, 4.702, 12.64], [-7.098, 5.688, 12.67], [-3.272, 6.673, 12.672], [-14.203, 0.956, 12.604], [-10.346, 1.895, 12.626], [-6.548, 2.833, 12.684], [-2.729, 3.795, 12.631], [-13.643, -1.877, 12.654], [-9.85, -0.966, 12.614], [-6.036, 0.01, 12.593], [-2.197, 0.992, 12.644], [0.0, 0.0, 11.134], [-11.477, -2.84, 11.134], [-7.651, -1.893, 11.134], [-3.826, -0.947, 11.134], [-1.64, 8.519, 11.134], [-13.116, 5.68, 11.134], [-9.291, 6.626, 11.134], [-5.465, 7.573, 11.134], [-1.093, 5.68, 11.134], [-12.57, 2.84, 11.134], [-8.744, 3.786, 11.134], [-4.919, 4.733, 11.134], [-0.546, 2.84, 11.134], [-12.023, 0.0, 11.134], [-8.198, 0.947, 11.134], [-4.372, 1.893, 11.134], [-2.186, 0.947, 9.79], [-13.663, -1.893, 9.79], [-9.837, -0.947, 9.79], [-6.012, 0.0, 9.79], [-3.826, 9.466, 9.79], [-15.302, 6.626, 9.79], [-11.477, 7.573, 9.79], [-7.651, 8.519, 9.79], [-3.279, 6.626, 9.79], [-14.756, 3.786, 9.79], [-10.93, 4.733, 9.79], [-7.105, 5.68, 9.79], [-2.732, 3.786, 9.79], [-14.209, 0.947, 9.79], [-10.384, 1.893, 9.79], [-6.558, 2.84, 9.79], [-4.372, 1.893, 8.307], [-0.546, 2.84, 8.307], [-12.023, 0.0, 8.307], [-8.198, 0.947, 8.307], [-3.826, -0.947, 8.307], [0.0, 0.0, 8.307], [-11.477, -2.84, 8.307], [-7.651, -1.893, 8.307], [-5.465, 7.573, 8.307], [-1.64, 8.519, 8.307], [-13.116, 5.68, 8.307], [-9.291, 6.626, 8.307], [-4.919, 4.733, 8.307], [-1.093, 5.68, 8.307], [-12.57, 2.84, 8.307], [-8.744, 3.786, 8.307], [-6.558, 2.84, 7.0], [-2.732, 3.786, 7.0], [-14.209, 0.947, 7.0], [-10.384, 1.893, 7.0], [-6.012, 0.0, 7.0], [-2.186, 0.947, 7.0], [-13.663, -1.893, 7.0], [-9.837, -0.947, 7.0], [-7.651, 8.519, 7.0], [-3.826, 9.466, 7.0], [-15.302, 6.626, 7.0], [-11.477, 7.573, 7.0], [-7.105, 5.68, 7.0], [-3.279, 6.626, 7.0], [-14.756, 3.786, 7.0], [-10.93, 4.733, 7.0]]}, "structure_after_dft": {"cell_A": [[-2.186, 11.359, 0.0], [-15.302, -3.786, 0.0], [0.0, 0.0, 31.158]], "symbols": ["Bi", "Bi", "Te", "Te", "Te", "Bi", "Bi", "Te", "Te", "Te", "Bi", "Bi", "Te", "Te", "Te", "Bi", "Bi", "Te", "Te", "Te", "Bi", "Bi", "Te", "Te", "Te", "Bi", "Bi", "Te", "Te", "Te", "Bi", "Bi", "Te", "Te", "Te", "Bi", "Bi", "Te", "Te", "Te", "Bi", "Bi", "Te", "Te", "Te", "Bi", "Bi", "Te", "Te", "Te", "Bi", "Bi", "Te", "Te", "Te", "Al", "Al", "Al", "Al", "Al", "Al", "Al", "Al", "Al", "Al", "Al", "Al", "Al", "Al", "Al", "Al", "Al", "Al", "Al", "Al", "Al", "Al", "Al", "Al", "Al", "Al", "Al", "Al", "Al", "Al", "Al", "Al", "Al", "Al", "Al", "Al", "Al", "Al", "Al", "Al", "Al", "Al", "Al", "Al", "Al", "Al", "Al", "Al", "Al", "Al", "Al", "Al", "Al", "Al", "Al", "Al", "Al", "Al", "Al", "Al", "Al", "Al", "Al", "Al", "Al", "Al", "Al", "Al", "Al", "Al", "Al", "Al", "Al", "Al", "Al", "Al", "Al", "Al", "Al", "Al", "Al", "Al", "Al", "Al", "Al", "Al", "Al", "Al", "Al", "Al", "Al", "Al", "Al", "Al", "Al", "Al"], "positions_A": [[-23.284, 7.822, 22.444], [-23.23, 10.243, 18.322], [-21.083, 9.067, 20.342], [-23.226, 7.801, 16.405], [-23.261, 10.33, 24.174], [-25.472, 11.562, 22.469], [-25.567, 14.114, 18.41], [-23.295, 12.814, 20.369], [-25.492, 11.58, 16.623], [-25.471, 14.135, 24.145], [-18.876, 7.773, 22.417], [-18.837, 10.32, 18.3], [-16.704, 9.056, 20.315], [-18.863, 7.748, 16.532], [-18.906, 10.284, 24.15], [-21.088, 11.603, 22.441], [-21.117, 13.952, 18.356], [-18.867, 12.809, 20.354], [-21.147, 11.498, 16.413], [-21.085, 14.124, 24.124], [-23.295, 15.365, 22.428], [-23.301, 17.944, 18.36], [-21.095, 16.601, 20.319], [-23.282, 15.334, 16.681], [-23.267, 17.9, 24.128], [-14.501, 7.802, 22.396], [-14.522, 10.341, 18.282], [-12.333, 9.115, 20.345], [-14.49, 7.808, 16.583], [-14.52, 10.298, 24.167], [-16.714, 11.534, 22.452], [-16.631, 14.064, 18.351], [-14.527, 12.825, 20.396], [-16.726, 11.526, 16.428], [-16.744, 14.078, 24.153], [-18.878, 15.371, 22.405], [-18.952, 17.814, 18.371], [-16.668, 16.618, 20.322], [-18.909, 15.277, 16.573], [-18.881, 17.891, 24.12], [-10.171, 7.794, 22.427], [-10.108, 10.42, 18.29], [-8.0, 9.087, 20.346], [-10.11, 7.851, 16.422], [-10.134, 10.314, 24.169], [-12.328, 11.573, 22.471], [-12.403, 14.055, 18.288], [-10.182, 12.863, 20.369], [-12.326, 11.621, 16.392], [-12.353, 14.121, 24.195], [-14.544, 15.338, 22.477], [-14.468, 17.974, 18.372], [-12.36, 16.598, 20.391], [-14.569, 15.421, 16.454], [-14.539, 17.894, 24.145], [-13.126, 5.664, 13.936], [-9.32, 6.578, 13.931], [-5.474, 7.582, 13.944], [-1.632, 8.562, 13.933], [-12.564, 2.783, 13.938], [-8.732, 3.77, 13.942], [-4.908, 4.755, 13.939], [-1.086, 5.679, 13.95], [-11.997, 0.003, 13.976], [-8.222, 0.917, 13.993], [-4.358, 1.886, 13.997], [-0.519, 2.865, 13.947], [-11.478, -2.843, 13.966], [-7.665, -1.885, 13.938], [-3.861, -0.937, 13.909], [-0.016, 0.02, 13.952], [-15.303, 6.636, 12.621], [-11.492, 7.57, 12.631], [-7.676, 8.501, 12.646], [-3.834, 9.464, 12.636], [-14.752, 3.783, 12.65], [-10.939, 4.703, 12.636], [-7.105, 5.676, 12.63], [-3.269, 6.648, 12.644], [-14.201, 0.949, 12.589], [-10.371, 1.894, 12.6], [-6.539, 2.83, 12.648], [-2.725, 3.784, 12.613], [-13.651, -1.891, 12.622], [-9.84, -0.968, 12.593], [-6.03, 0.01, 12.583], [-2.193, 0.971, 12.612], [0.0, 0.0, 11.12], [-11.477, -2.84, 11.12], [-7.651, -1.893, 11.12], [-3.826, -0.947, 11.12], [-1.64, 8.519, 11.12], [-13.116, 5.68, 11.12], [-9.291, 6.626, 11.12], [-5.465, 7.573, 11.12], [-1.093, 5.68, 11.12], [-12.57, 2.84, 11.12], [-8.744, 3.786, 11.12], [-4.919, 4.733, 11.12], [-0.546, 2.84, 11.12], [-12.023, 0.0, 11.12], [-8.198, 0.947, 11.12], [-4.372, 1.893, 11.12], [-2.186, 0.947, 9.763], [-13.663, -1.893, 9.763], [-9.837, -0.947, 9.763], [-6.012, 0.0, 9.763], [-3.826, 9.466, 9.763], [-15.302, 6.626, 9.763], [-11.477, 7.573, 9.763], [-7.651, 8.519, 9.763], [-3.279, 6.626, 9.763], [-14.756, 3.786, 9.763], [-10.93, 4.733, 9.763], [-7.105, 5.68, 9.763], [-2.732, 3.786, 9.763], [-14.209, 0.947, 9.763], [-10.384, 1.893, 9.763], [-6.558, 2.84, 9.763], [-4.372, 1.893, 8.287], [-0.546, 2.84, 8.287], [-12.023, 0.0, 8.287], [-8.198, 0.947, 8.287], [-3.826, -0.947, 8.287], [0.0, 0.0, 8.287], [-11.477, -2.84, 8.287], [-7.651, -1.893, 8.287], [-5.465, 7.573, 8.287], [-1.64, 8.519, 8.287], [-13.116, 5.68, 8.287], [-9.291, 6.626, 8.287], [-4.919, 4.733, 8.287], [-1.093, 5.68, 8.287], [-12.57, 2.84, 8.287], [-8.744, 3.786, 8.287], [-6.558, 2.84, 6.968], [-2.732, 3.786, 6.968], [-14.209, 0.947, 6.968], [-10.384, 1.893, 6.968], [-6.012, 0.0, 6.968], [-2.186, 0.947, 6.968], [-13.663, -1.893, 6.968], [-9.837, -0.947, 6.968], [-7.651, 8.519, 6.968], [-3.826, 9.466, 6.968], [-15.302, 6.626, 6.968], [-11.477, 7.573, 6.968], [-7.105, 5.68, 6.968], [-3.279, 6.626, 6.968], [-14.756, 3.786, 6.968], [-10.93, 4.733, 6.968]]}}, {"contact_thickness": "7 planes", "contact_strains": [0.0386, -0.026], "area_A2": 182.09, "weight": 0.5, "values": {"electron_barrier_eV": -0.937, "hole_barrier_eV": 1.374, "work_function_of_slab_underside_eV": 4.121, "vacuum_level_change_on_adding_sheet_eV": 0.194, "rigid_work_of_separation_J_per_m2": 0.647, "spacing_between_outer_planes_A": 2.565}, "largest_force_eV_per_A": 0.018, "structure_from_learned_potential": {"cell_A": [[-2.186, 11.359, 0.0], [-15.302, -3.786, 0.0], [0.0, 0.0, 32.586]], "symbols": ["Bi", "Bi", "Te", "Te", "Te", "Bi", "Bi", "Te", "Te", "Te", "Bi", "Bi", "Te", "Te", "Te", "Bi", "Bi", "Te", "Te", "Te", "Bi", "Bi", "Te", "Te", "Te", "Bi", "Bi", "Te", "Te", "Te", "Bi", "Bi", "Te", "Te", "Te", "Bi", "Bi", "Te", "Te", "Te", "Bi", "Bi", "Te", "Te", "Te", "Bi", "Bi", "Te", "Te", "Te", "Bi", "Bi", "Te", "Te", "Te", "Al", "Al", "Al", "Al", "Al", "Al", "Al", "Al", "Al", "Al", "Al", "Al", "Al", "Al", "Al", "Al", "Al", "Al", "Al", "Al", "Al", "Al", "Al", "Al", "Al", "Al", "Al", "Al", "Al", "Al", "Al", "Al", "Al", "Al", "Al", "Al", "Al", "Al", "Al", "Al", "Al", "Al", "Al", "Al", "Al", "Al", "Al", "Al", "Al", "Al", "Al", "Al", "Al", "Al", "Al", "Al", "Al", "Al", "Al", "Al", "Al", "Al", "Al", "Al", "Al", "Al", "Al", "Al", "Al", "Al", "Al", "Al", "Al", "Al", "Al", "Al", "Al", "Al", "Al", "Al", "Al", "Al", "Al", "Al", "Al", "Al", "Al", "Al", "Al", "Al", "Al", "Al", "Al", "Al", "Al", "Al", "Al", "Al", "Al", "Al", "Al", "Al", "Al", "Al", "Al", "Al", "Al", "Al", "Al", "Al", "Al", "Al"], "positions_A": [[-23.292, 7.78, 23.86], [-23.224, 10.235, 19.721], [-21.082, 9.05, 21.783], [-23.273, 7.802, 17.772], [-23.278, 10.301, 25.583], [-25.471, 11.545, 23.857], [-25.566, 14.097, 19.793], [-23.311, 12.815, 21.718], [-25.492, 11.548, 18.045], [-25.47, 14.077, 25.564], [-18.904, 7.765, 23.852], [-18.872, 10.285, 19.717], [-16.73, 9.056, 21.733], [-18.899, 7.729, 17.913], [-18.928, 10.297, 25.586], [-21.091, 11.561, 23.873], [-21.099, 13.982, 19.767], [-18.872, 12.8, 21.751], [-21.156, 11.537, 17.804], [-21.098, 14.095, 25.568], [-23.289, 15.344, 23.845], [-23.324, 17.941, 19.768], [-21.118, 16.611, 21.726], [-23.29, 15.334, 18.105], [-23.292, 17.861, 25.57], [-14.534, 7.774, 23.849], [-14.544, 10.318, 19.686], [-12.36, 9.048, 21.74], [-14.513, 7.795, 17.968], [-14.54, 10.283, 25.581], [-16.728, 11.549, 23.858], [-16.655, 14.037, 19.75], [-14.551, 12.818, 21.809], [-16.743, 11.493, 17.814], [-16.733, 14.087, 25.586], [-18.895, 15.344, 23.854], [-18.972, 17.831, 19.759], [-16.698, 16.59, 21.703], [-18.914, 15.29, 17.944], [-18.917, 17.856, 25.575], [-10.179, 7.769, 23.842], [-10.142, 10.373, 19.7], [-8.011, 9.061, 21.744], [-10.138, 7.831, 17.782], [-10.167, 10.286, 25.58], [-12.352, 11.546, 23.871], [-12.411, 14.028, 19.693], [-10.173, 12.827, 21.728], [-12.335, 11.589, 17.776], [-12.355, 14.081, 25.577], [-14.549, 15.333, 23.851], [-14.507, 17.938, 19.776], [-12.373, 16.564, 21.774], [-14.589, 15.401, 17.825], [-14.544, 17.876, 25.572], [-13.125, 5.693, 15.373], [-9.316, 6.568, 15.343], [-5.469, 7.609, 15.372], [-1.655, 8.625, 15.346], [-12.548, 2.753, 15.345], [-8.748, 3.778, 15.371], [-4.908, 4.764, 15.363], [-1.088, 5.68, 15.379], [-11.994, 0.02, 15.422], [-8.222, 0.901, 15.457], [-4.378, 1.872, 15.431], [-0.509, 2.894, 15.373], [-11.472, -2.821, 15.392], [-7.675, -1.863, 15.373], [-3.857, -0.893, 15.351], [-0.012, 0.056, 15.39], [-15.3, 6.66, 14.066], [-11.484, 7.584, 14.06], [-7.678, 8.527, 14.104], [-3.853, 9.494, 14.074], [-14.753, 3.792, 14.106], [-10.956, 4.71, 14.066], [-7.1, 5.686, 14.088], [-3.266, 6.656, 14.093], [-14.207, 0.948, 14.026], [-10.351, 1.893, 14.048], [-6.549, 2.827, 14.113], [-2.734, 3.783, 14.056], [-13.648, -1.873, 14.079], [-9.85, -0.953, 14.035], [-6.034, 0.012, 14.01], [-2.189, 0.99, 14.064], [0.0, 0.0, 12.585], [-11.477, -2.84, 12.585], [-7.651, -1.893, 12.585], [-3.826, -0.947, 12.585], [-1.64, 8.519, 12.585], [-13.116, 5.68, 12.585], [-9.291, 6.626, 12.585], [-5.465, 7.573, 12.585], [-1.093, 5.68, 12.585], [-12.57, 2.84, 12.585], [-8.744, 3.786, 12.585], [-4.919, 4.733, 12.585], [-0.546, 2.84, 12.585], [-12.023, 0.0, 12.585], [-8.198, 0.947, 12.585], [-4.372, 1.893, 12.585], [-2.186, 0.947, 11.183], [-13.663, -1.893, 11.183], [-9.837, -0.947, 11.183], [-6.012, 0.0, 11.183], [-3.826, 9.466, 11.183], [-15.302, 6.626, 11.183], [-11.477, 7.573, 11.183], [-7.651, 8.519, 11.183], [-3.279, 6.626, 11.183], [-14.756, 3.786, 11.183], [-10.93, 4.733, 11.183], [-7.105, 5.68, 11.183], [-2.732, 3.786, 11.183], [-14.209, 0.947, 11.183], [-10.384, 1.893, 11.183], [-6.558, 2.84, 11.183], [-4.372, 1.893, 9.784], [-0.546, 2.84, 9.784], [-12.023, 0.0, 9.784], [-8.198, 0.947, 9.784], [-3.826, -0.947, 9.784], [0.0, 0.0, 9.784], [-11.477, -2.84, 9.784], [-7.651, -1.893, 9.784], [-5.465, 7.573, 9.784], [-1.64, 8.519, 9.784], [-13.116, 5.68, 9.784], [-9.291, 6.626, 9.784], [-4.919, 4.733, 9.784], [-1.093, 5.68, 9.784], [-12.57, 2.84, 9.784], [-8.744, 3.786, 9.784], [-6.558, 2.84, 8.319], [-2.732, 3.786, 8.319], [-14.209, 0.947, 8.319], [-10.384, 1.893, 8.319], [-6.012, 0.0, 8.319], [-2.186, 0.947, 8.319], [-13.663, -1.893, 8.319], [-9.837, -0.947, 8.319], [-7.651, 8.519, 8.319], [-3.826, 9.466, 8.319], [-15.302, 6.626, 8.319], [-11.477, 7.573, 8.319], [-7.105, 5.68, 8.319], [-3.279, 6.626, 8.319], [-14.756, 3.786, 8.319], [-10.93, 4.733, 8.319], [-8.744, 3.786, 7.0], [-4.919, 4.733, 7.0], [-1.093, 5.68, 7.0], [-12.57, 2.84, 7.0], [-8.198, 0.947, 7.0], [-4.372, 1.893, 7.0], [-0.546, 2.84, 7.0], [-12.023, 0.0, 7.0], [-7.651, -1.893, 7.0], [-3.826, -0.947, 7.0], [0.0, 0.0, 7.0], [-11.477, -2.84, 7.0], [-9.291, 6.626, 7.0], [-5.465, 7.573, 7.0], [-1.64, 8.519, 7.0], [-13.116, 5.68, 7.0]]}, "structure_after_dft": {"cell_A": [[-2.186, 11.359, 0.0], [-15.302, -3.786, 0.0], [0.0, 0.0, 32.586]], "symbols": ["Bi", "Bi", "Te", "Te", "Te", "Bi", "Bi", "Te", "Te", "Te", "Bi", "Bi", "Te", "Te", "Te", "Bi", "Bi", "Te", "Te", "Te", "Bi", "Bi", "Te", "Te", "Te", "Bi", "Bi", "Te", "Te", "Te", "Bi", "Bi", "Te", "Te", "Te", "Bi", "Bi", "Te", "Te", "Te", "Bi", "Bi", "Te", "Te", "Te", "Bi", "Bi", "Te", "Te", "Te", "Bi", "Bi", "Te", "Te", "Te", "Al", "Al", "Al", "Al", "Al", "Al", "Al", "Al", "Al", "Al", "Al", "Al", "Al", "Al", "Al", "Al", "Al", "Al", "Al", "Al", "Al", "Al", "Al", "Al", "Al", "Al", "Al", "Al", "Al", "Al", "Al", "Al", "Al", "Al", "Al", "Al", "Al", "Al", "Al", "Al", "Al", "Al", "Al", "Al", "Al", "Al", "Al", "Al", "Al", "Al", "Al", "Al", "Al", "Al", "Al", "Al", "Al", "Al", "Al", "Al", "Al", "Al", "Al", "Al", "Al", "Al", "Al", "Al", "Al", "Al", "Al", "Al", "Al", "Al", "Al", "Al", "Al", "Al", "Al", "Al", "Al", "Al", "Al", "Al", "Al", "Al", "Al", "Al", "Al", "Al", "Al", "Al", "Al", "Al", "Al", "Al", "Al", "Al", "Al", "Al", "Al", "Al", "Al", "Al", "Al", "Al", "Al", "Al", "Al", "Al", "Al", "Al"], "positions_A": [[-23.306, 7.782, 23.899], [-23.244, 10.214, 19.777], [-21.117, 9.027, 21.81], [-23.264, 7.768, 17.882], [-23.28, 10.3, 25.62], [-25.498, 11.534, 23.923], [-25.596, 14.099, 19.846], [-23.317, 12.792, 21.784], [-25.516, 11.549, 18.071], [-25.48, 14.078, 25.611], [-18.9, 7.734, 23.875], [-18.856, 10.29, 19.755], [-16.732, 9.013, 21.805], [-18.892, 7.727, 17.983], [-18.943, 10.259, 25.598], [-21.108, 11.575, 23.898], [-21.136, 13.943, 19.794], [-18.892, 12.788, 21.79], [-21.166, 11.476, 17.869], [-21.091, 14.083, 25.593], [-23.322, 15.332, 23.889], [-23.332, 17.926, 19.81], [-21.107, 16.577, 21.776], [-23.31, 15.318, 18.114], [-23.309, 17.847, 25.593], [-14.536, 7.77, 23.869], [-14.539, 10.313, 19.742], [-12.367, 9.058, 21.841], [-14.507, 7.793, 18.02], [-14.56, 10.275, 25.632], [-16.739, 11.51, 23.903], [-16.646, 14.05, 19.804], [-14.558, 12.796, 21.842], [-16.735, 11.505, 17.899], [-16.757, 14.054, 25.611], [-18.904, 15.346, 23.87], [-18.979, 17.799, 19.812], [-16.688, 16.599, 21.79], [-18.924, 15.262, 18.002], [-18.931, 17.839, 25.603], [-10.198, 7.765, 23.894], [-10.149, 10.376, 19.754], [-8.018, 9.038, 21.832], [-10.141, 7.825, 17.86], [-10.174, 10.278, 25.636], [-12.356, 11.536, 23.937], [-12.416, 14.033, 19.742], [-10.21, 12.813, 21.812], [-12.338, 11.589, 17.865], [-12.36, 14.092, 25.645], [-14.571, 15.327, 23.935], [-14.502, 17.961, 19.818], [-12.378, 16.575, 21.835], [-14.585, 15.396, 17.898], [-14.565, 17.849, 25.628], [-13.127, 5.67, 15.372], [-9.318, 6.586, 15.364], [-5.468, 7.576, 15.38], [-1.63, 8.569, 15.37], [-12.573, 2.765, 15.376], [-8.745, 3.765, 15.38], [-4.916, 4.744, 15.381], [-1.09, 5.661, 15.389], [-12.011, -0.002, 15.405], [-8.215, 0.911, 15.433], [-4.361, 1.87, 15.428], [-0.528, 2.857, 15.379], [-11.464, -2.839, 15.404], [-7.66, -1.879, 15.374], [-3.851, -0.922, 15.347], [-0.005, 0.031, 15.394], [-15.301, 6.639, 14.052], [-11.49, 7.572, 14.052], [-7.673, 8.506, 14.08], [-3.835, 9.464, 14.073], [-14.754, 3.78, 14.079], [-10.942, 4.703, 14.066], [-7.106, 5.678, 14.068], [-3.266, 6.646, 14.08], [-14.206, 0.944, 14.017], [-10.371, 1.892, 14.042], [-6.544, 2.828, 14.087], [-2.727, 3.779, 14.039], [-13.653, -1.896, 14.06], [-9.84, -0.967, 14.024], [-6.027, 0.007, 14.008], [-2.191, 0.962, 14.039], [0.0, 0.0, 12.562], [-11.477, -2.84, 12.562], [-7.651, -1.893, 12.562], [-3.826, -0.947, 12.562], [-1.64, 8.519, 12.562], [-13.116, 5.68, 12.562], [-9.291, 6.626, 12.562], [-5.465, 7.573, 12.562], [-1.093, 5.68, 12.562], [-12.57, 2.84, 12.562], [-8.744, 3.786, 12.562], [-4.919, 4.733, 12.562], [-0.546, 2.84, 12.562], [-12.023, 0.0, 12.562], [-8.198, 0.947, 12.562], [-4.372, 1.893, 12.562], [-2.186, 0.947, 11.144], [-13.663, -1.893, 11.144], [-9.837, -0.947, 11.144], [-6.012, 0.0, 11.144], [-3.826, 9.466, 11.144], [-15.302, 6.626, 11.144], [-11.477, 7.573, 11.144], [-7.651, 8.519, 11.144], [-3.279, 6.626, 11.144], [-14.756, 3.786, 11.144], [-10.93, 4.733, 11.144], [-7.105, 5.68, 11.144], [-2.732, 3.786, 11.144], [-14.209, 0.947, 11.144], [-10.384, 1.893, 11.144], [-6.558, 2.84, 11.144], [-4.372, 1.893, 9.73], [-0.546, 2.84, 9.73], [-12.023, 0.0, 9.73], [-8.198, 0.947, 9.73], [-3.826, -0.947, 9.73], [0.0, 0.0, 9.73], [-11.477, -2.84, 9.73], [-7.651, -1.893, 9.73], [-5.465, 7.573, 9.73], [-1.64, 8.519, 9.73], [-13.116, 5.68, 9.73], [-9.291, 6.626, 9.73], [-4.919, 4.733, 9.73], [-1.093, 5.68, 9.73], [-12.57, 2.84, 9.73], [-8.744, 3.786, 9.73], [-6.558, 2.84, 8.272], [-2.732, 3.786, 8.272], [-14.209, 0.947, 8.272], [-10.384, 1.893, 8.272], [-6.012, 0.0, 8.272], [-2.186, 0.947, 8.272], [-13.663, -1.893, 8.272], [-9.837, -0.947, 8.272], [-7.651, 8.519, 8.272], [-3.826, 9.466, 8.272], [-15.302, 6.626, 8.272], [-11.477, 7.573, 8.272], [-7.105, 5.68, 8.272], [-3.279, 6.626, 8.272], [-14.756, 3.786, 8.272], [-10.93, 4.733, 8.272], [-8.744, 3.786, 6.931], [-4.919, 4.733, 6.931], [-1.093, 5.68, 6.931], [-12.57, 2.84, 6.931], [-8.198, 0.947, 6.931], [-4.372, 1.893, 6.931], [-0.546, 2.84, 6.931], [-12.023, 0.0, 6.931], [-7.651, -1.893, 6.931], [-3.826, -0.947, 6.931], [0.0, 0.0, 6.931], [-11.477, -2.84, 6.931], [-9.291, 6.626, 6.931], [-5.465, 7.573, 6.931], [-1.64, 8.519, 6.931], [-13.116, 5.68, 6.931]]}}], "notes_on_the_results": {"notes": ["in the slab's own method the sheet's conduction edge lies at −0.17 eV from the Fermi level, so with 0.1 eV of smearing electrons enter that band and hold the Fermi level there; the electron barrier uses HSE06's edge with its spin–orbit shift, which lies at −0.79 eV from that one", "a negative electron barrier means that there is none, and its size is overstated, by up to 0.79 eV, since in the slab's own method, which has no spin–orbit coupling, that band begins to fill so much later", "some of the sheet's atoms lie about a bond's length from the contact's, so mixed states may lie in its gap"]}, "run_times": ["starting structure from the learned potential PET-MAD, 2 runs (151 to 167 atoms): 57 to 71 s each on 16 vCPUs (AMD EPYC, Intel Xeon).", "r²SCAN+rVV10 relaxation in our DFT code, 2 runs (151 to 167 atoms): 535 to 1,015 s each on 60 vCPUs (AMD EPYC).", "r²SCAN+rVV10 single point in our DFT code, 2 runs (151 to 167 atoms): 225 to 363 s each on 60 vCPUs (AMD EPYC, Intel Xeon).", "r²SCAN+rVV10 single points on the whole and its two parts in our DFT code, 2 runs (151 to 167 atoms): 310 to 392 s each on 60 vCPUs (AMD EPYC, Intel Xeon).", "single point in r²SCAN+rVV10, in our DFT code (96 atoms): 76 s on 16 vCPUs (Intel Xeon).", "single point in r²SCAN+rVV10, in our DFT code (112 atoms): 30 s on 32 vCPUs (AMD EPYC).", "HSE06 run on the free sheet of Bi₂Te₃ for its spin–orbit shifts, without the coupling, started from r²SCAN, in our DFT code (5 atoms): 61 s on 16 vCPUs (Intel Xeon).", "HSE06 run on the free sheet of Bi₂Te₃ for its spin–orbit shifts, with the coupling, started from r²SCAN, in our DFT code (5 atoms): 1,877 s on 16 vCPUs (Intel Xeon)."]}